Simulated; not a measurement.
{"formula": "Cs3Re2NCl10", "space_group": "I4/mmm", "property": "magnetic ground state among collinear orders", "method": {"name": "r²SCAN+rVV10", "program": "dft", "known_error": "On insulators without a U in our tests, it told rightly whether a magnet has a net moment or is an antiferromagnet in 124 of 135, missed measured ordered moments by 0.4 μB on average, and gave an order to 9 of 22 that really have none. Its competing phases and elements may have used any of our builds. Put on one zero, their energies agreed within 0.13 meV per atom in nine of ten, but about one magnetic run in fifty ended in another state."}, "notes": ["The moments are spins alone, and a site's is that within a sphere whose radius is about 0.4 of its atom's shortest bond. That holds only a third to three quarters of a 4d or 5d ion's spin.", "A label such as Cl2 counts that element's sites, in the structure's order.", "The values with spin–orbit coupling rest on a further run, with no atom moved and the spins started along c. All the others leave it out.", "Without a U, the gap in r²SCAN+rVV10 of a compound with moments on an open d shell can be several times too narrow.", "With spin–orbit coupling a gap in r²SCAN+rVV10 is usually too narrow, so it needn't be nearer the real one than the gap without.", "The magnetic orders were compared without spin–orbit coupling, which is strong on Re, and can change which is lowest."], "caution": "Some of these results are doubtful; see the notes after them.", "values": {"magnetic_order": "antiferromagnetic", "kind_of_order_is_decided_in_this_method": true, "net_moment_μB_per_formula_unit": 0.0, "site_moments_μB": {"Re": [0.78, -0.78], "N": [0.28, -0.28], "Cl2": [0.06, -0.06]}, "with_spin_orbit": {"sizes_of_spin_moments_μB": {"Re": 0.76, "N": 0.27}}, "without_it_on_the_same_k_points": {"sizes_of_spin_moments_μB": {"Re": 0.78, "N": 0.28}}, "list_of_orders": [{"order": "the ground state's order (spins opposed in none of the Re–Re pairs at 3.59 Å, half at 7.30 Å and all at 7.37 Å)", "energy_meV_per_magnetic_atom": -4.0}, {"order": "spins opposed in none of the Re–Re pairs at 3.59 Å, half at 7.30 Å and half at 7.37 Å", "energy_meV_per_magnetic_atom": -2.6}, {"order": "spins opposed in none of the Re–Re pairs at 3.59 Å, all at 7.30 Å and none at 7.37 Å", "energy_meV_per_magnetic_atom": -2.1}, {"order": "parallel spins", "energy_meV_per_magnetic_atom": 0}, {"order": "spins opposed in all of the Re–Re pairs at 3.59 Å, half at 7.30 Å and half at 7.37 Å (0.4 μB on Re)", "energy_meV_per_magnetic_atom": 402}]}, "structure": {"cell": {"a": 7.367, "c": 17.412}, "sites": [["Cs", "2a", 0, 0, 0], ["Cs", "4d", 0, 0.5, 0.25], ["Re", "4e", 0, 0, 0.3969], ["N", "2b", 0, 0, 0.5], ["Cl", "4e", 0, 0, 0.2551], ["Cl", "16m", 0.2258, 0.2258, 0.3893]], "relaxed_in": "r²SCAN+rVV10", "starting_structure": "a calculated one, made by putting other elements into a structure from the Materials Project or the Crystallography Open Database and relaxing it with the learned potential PET-OMat"}, "ground_state": {"method": "r²SCAN+rVV10", "program": "dft", "energy_above_hull_meV_per_atom": 14}, "notes_on_the_results": {"notes": ["By their coarse meshes of k-points, the list's energies can be several meV off.", "Spins are parallel out to 3.59 Å, and opposed in half of the Re–Re pairs at 7.30 Å and in all at 7.37 Å. The spins form alternating (110) layers, 5.2 Å apart. The pairs that N bridges at over 140° are Re–N–Re at 3.59 Å (180°), all parallel.", "This is the lowest state found from nine collinear starts. The list's distances and energies, per Re, are from rougher runs with fewer k-points, on the structure relaxed from parallel spins. With the full k-points, and relaxed only where that promised a gain, this state lies 4.0 meV per Re below parallel spins. Relaxing this order promised next to no gain, so its structure is the one to which the parallel start relaxed. The list leaves out further states, from +165 up. In the list, the state at +402 is a metal.", "The ground state's band edges weren't searched for again with spin–orbit coupling, so its gap with that may be too wide."]}}